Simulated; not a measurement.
{"formula": "Ca5Al2Bi6", "space_group": "Pbam", "property": "relaxed structure and formation energy", "method": {"name": "r²SCAN+rVV10", "program": "our DFT code", "known_error": "On compounds with a large volume per atom in our tests, it missed measured formation enthalpies by 0.06 eV per atom and volumes by 1.7% on average. Its competing phases and elements may have used one too. Put on one zero, their energies agreed within 0.13 meV per atom in nine of ten, but about one magnetic run in fifty ended in another state."}, "notes": ["A learned potential took the relaxation's first steps, and DFT finished it. No distortion of lower symmetry was looked for, except any that an order of spins or orbitals brings, so the crystal may be unstable against one.", "The values with spin–orbit coupling rest on a further run, with no atom moved. All the others leave it out. In our tests on six compounds, our DFT code and VASP differed by 0.01 eV per atom on average in the coupling's effect on the formation energy.", "The hull is built from a list of measured and predicted phases of these elements, in the same method. Most of those were relaxed by a learned potential and then loosely by DFT, which in a few left the potential's cell as it was.", "Without spin–orbit coupling, which lowers free atoms of Tl, Pb, Bi and Po, the cohesive energy is too high.", "The states at the Fermi level are averaged over about 0.1 eV.", "A label such as Ca1 counts that element's sites, in the structure's order.", "The formation energy is relative to fcc Ca, fcc Al and rhombohedral Bi.", "Our list of phases has no other structure of this formula, so none was compared."], "structure": {"cell": {"a": 7.496, "b": 23.339, "c": 4.534}, "sites": [["Ca", "2a", 0, 0, 0], ["Ca", "4g", 0.0426, 0.4109, 0], ["Ca", "4g", 0.2344, 0.2457, 0], ["Al", "4h", 0.1867, 0.1215, 0.5], ["Bi", "4g", 0.0298, 0.8638, 0], ["Bi", "4h", 0.0076, 0.6883, 0.5], ["Bi", "4h", 0.2038, 0.5034, 0.5]], "relaxed_in": "r²SCAN+rVV10", "before_relaxation": {"source": "a calculated one from the Materials Project", "space_group": "Pbam", "cell": {"a": 7.588, "b": 23.58, "c": 4.588}, "sites": [["Ca", "2a", 0, 0, 0], ["Ca", "4g", 0.0347, 0.4114, 0], ["Ca", "4g", 0.2292, 0.2448, 0], ["Al", "4h", 0.1823, 0.1208, 0.5], ["Bi", "4g", 0.0367, 0.8638, 0], ["Bi", "4h", 0.0107, 0.6883, 0.5], ["Bi", "4h", 0.2067, 0.5025, 0.5]]}}, "values": {"formation_energy_eV_per_atom": -0.759, "energy_above_hull_meV_per_atom": 0, "cohesive_energy_eV_per_atom": 3.36, "band_gap_eV": 0.0, "states_at_fermi_level_per_eV_per_atom": 0.18, "unenhanced_sommerfeld_coefficient_mJ_per_K2_per_mol_of_atoms": 0.42, "density_g_per_cm3": 6.31, "volume_Å3_per_atom": 30.51, "magnetic_order": "none", "formation_energy_with_spin_orbit_eV_per_atom": -0.746, "band_gap_with_spin_orbit_eV": 0.0, "states_at_fermi_level_with_spin_orbit_per_eV_per_atom": 0.16, "dimensions_of_bonding": 3, "is_polar": false, "nearest_neighbours_Å": {"Al–Bi": 2.77, "Ca–Bi": 3.17}, "neighbours": {"Ca1": "6 Bi (4 at 3.17 and 2 at 3.19 Å) [octahedron]", "Ca2": "7 Bi at 3.26 to 3.54 Å and 2 Al at 3.58 Å", "Ca3": "6 Bi (1 at 3.23, 3 at 3.27 and 2 at 3.29 Å), 2 Al at 3.70 Å and 2 Ca at 3.75 Å", "Al": "4 Bi (1 at 2.77, 2 at 2.81 and 1 at 2.88 Å) and 4 Ca (2 at 3.58 and 2 at 3.70 Å)", "Bi1": "2 Al at 2.81 Å (108° apart) and 4 Ca at 3.19 to 3.39 Å", "Bi2": "1 Al at 2.77 Å and 6 Ca (2 at 3.26, 2 at 3.27 and 2 at 3.29 Å)", "Bi3": "1 Al at 2.88 Å, 1 Bi at 3.06 Å and 6 Ca (2 at 3.17, 2 at 3.35 and 2 at 3.54 Å)"}, "lowest_mixture_of_other_formulas": [{"formula": "Ca3AlBi3", "space_group": "Pnma", "share_of_atoms": 0.897, "formation_energy_eV_per_atom": -0.838, "structure_is_by_analogy": true}, {"formula": "Bi", "share_of_atoms": 0.077}, {"formula": "Al", "share_of_atoms": 0.026}], "energy_above_that_mixture_meV_per_atom": -7}, "notes_on_the_results": {"notes": ["The relaxed crystal is itself among the listed phases, one from the Materials Project, and the Materials Project or the COD lists a sample in its space group.", "No moments survive from a start with parallel spins."]}, "run_times": {"relaxation_and_ground_state": ["The learned potential PET-MAD, first guess at the structure, which DFT may not use (26 atoms): 11 s on 4 vCPUs (Intel Xeon).", "Our DFT code, r²SCAN+rVV10 single point, 4 runs (26 atoms): from 14 s (48 k-points, light settings) to 33 s (140 k-points) on 16 vCPUs, summing to 96 s.", "Our DFT code, r²SCAN+rVV10 relaxation (26 atoms, 48 k-points, 6 steps): 34 s on 16 vCPUs (AMD EPYC).", "Our DFT code, r²SCAN+rVV10 single point with band energies (26 atoms, 60 k-points, bands at 80 k-points): 61 s on 16 vCPUs (AMD EPYC).", "Our DFT code, r²SCAN+rVV10 single point with density of states (26 atoms, 30 k-points, 240-point k-mesh for the density of states): 35 s on 16 vCPUs (AMD EPYC).", "Our DFT code, r²SCAN+rVV10+SOC single point with density of states (26 atoms, 30 k-points, 240-point k-mesh for the density of states): 1.9 min on 16 vCPUs (AMD EPYC).", "Together these used 91 vCPU-minutes."]}}